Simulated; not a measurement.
{"molecule": "GaF3(thf)", "what": "The cross section and rate for the ionisation of trifluoro(tetrahydrofuran)gallium by electrons, with its polarisability, in the gas", "formula": "C4H8F3GaO", "ligands": {"thf": "tetrahydrofuran"}, "about": "Each species is calculated as one molecule in vacuum, in its lowest form found. Molecules are chosen to fill series, and some have never been made.", "series": ["The ions of MF3(thf), in the gas", "The ions of Ga(thf)X3, in the gas", "The ions of GaF3L (L neutral), in the gas"], "method": {"structure": "The lowest form found of the neutral, a singlet, from starts that the learned potential OrbMol-v2 proposed. It was relaxed in ωB97X-D3(BJ), in PySCF.", "cross_section": "The binary-encounter-Bethe (BEB) model of Kim and Rudd (Phys. Rev. A 50, 3954), a formula with no fitted constant, on the binding and kinetic energies of Hartree–Fock orbitals from PySCF 2.15.1. Those are in def2-TZVP. The level with the largest share (96%) of the orbital that ωB97X-D3(BJ)'s ion lacks is moved to ωB97M-V's vertical ionisation energy, as is any that lies above that, and the others keep Hartree–Fock's energies, which are often too deep. The rates depend strongly on those levels, so they're rougher than the peak. It's the total over all the ions that a collision gives, but leaves out excitation followed by autoionisation. Orbitals of like energies are listed together. Atoms beyond Ne have that basis uncontracted, and SBKJC core potentials, after Huo and Kim (Chem. Phys. Lett. 319, 576). Ionisation from those cores is left out.", "on_G₀W₀'s_levels": "The same sum, on ωB97X-D3(BJ)'s orbitals in that basis, with their binding energies from PySCF's G₀W₀ (density-fitted, by analytic continuation), and with no level moved. Each estimates a band of the photoelectron spectrum, without spin–orbit coupling, though beyond about 20 eV a real band often breaks up into satellites. Levels that DFT puts deeper than 40 eV only keep DFT's energies, and are marked so. A level's make-up is Löwdin's, in the free atoms' orbitals.", "dipole_and_polarisability": "ωB97M-V without its VV10 term, in PySCF, with all electrons in x2c-TZVPPall and diffuse functions. The polarisability is the electronic part alone, from the dipole in small static fields."}, "checks_against_measurements": ["On 13 measured peak cross sections of main-group molecules (etchants, CO2 and halides of Si, Ga, Ge and Sn), BEB on Hartree–Fock's levels is off by a mean of 1.54 Å² (20.6%), and it misses the limits that were set beforehand (20% in values, 50% in their differences, and 85% of those with the right sign). Its mean signed error is -9.8%, and its largest is 3.71 Å². Its differences between related molecules are 38% off, and 10 of the 11 that are clearly not zero have the right sign. On those 13, BEB on G₀W₀'s levels is off by 22.7%, and misses the limits too. On 7 more (alcohols, oxides of nitrogen and C2H2), which are too few to judge, the two are off by 12.5% and 20.6%, or 16.1% and 19.5% with a rough value for SiMe4.", "The rates, and the cross sections away from the peak, aren't checked.", "On 240 measured photoelectron bands up to 20 eV, of 50 small closed-shell molecules with no metal (matched in order), G₀W₀ is off by a mean of 0.24 eV (1.6%) and at most 1.0 eV, which passes the limit of 3% that was set beforehand. On 58 measured first bands of closed shells, many with heavy atoms, G₀W₀ is off by a mean of 0.15 eV (1.3%) and at most 0.5 eV, which passes the limit of 3% that was set beforehand. Radicals' aren't checked.", "On 16 measured polarisabilities (of hydrides, halides, three metallocenes and OsO4), ωB97M-V is off by a mean of 0.31 Å³ (3.6%), which passes the limit of 6% that was set beforehand, as do its trends. It had no case like this one, so this counts as unchecked."], "vertical_ionisation_energy_eV": {"ωB97M-V": 11.67, "PBE0-D3(BJ)": 11.42, "r²SCAN-D4": 11.0, "B2GP-PLYP-D3(BJ)": 11.84}, "Hartree–Fock_orbitals_[binding_eV,kinetic_eV,electrons]": [[13.5, 50.7, 2, "moved to the ionisation energy"], [14.1, 31.1, 2], [14.4, 37.2, 2], [14.8, 36.7, 2], [15.3, 62.5, 2], [15.8, 88.2, 8], [16.0, 84.8, 2], [16.4, 67.6, 2], [16.8, 55.5, 2], [16.9, 65.1, 2], [16.9, 75.1, 2], [17.5, 32.1, 2], [17.8, 53.9, 2], [18.4, 58.7, 2], [20.1, 35.1, 2], [20.7, 40.6, 2], [23.3, 37.8, 2], [23.6, 42.5, 2], [28.5, 40.8, 2], [30.2, 46.3, 2], [32.7, 345.4, 10], [39.5, 69.2, 2], [41.1, 107.4, 6], [123.8, 166.5, 6], [179.7, 88.4, 2], [307.4, 436.0, 8], [561.8, 794.4, 2], [713.7, 1013.4, 6]], "BEB_cross_section_Å²": {"12 eV": 0.0215, "15 eV": 0.326, "20 eV": 2.55, "30 eV": 7.39, "50 eV": 12.6, "70 eV": 14.5, "100 eV": 15.2, "200 eV": 13.4, "500 eV": 8.63, "1000 eV": 5.48}, "its_peak": {"eV": 100, "Å²": 15.2}, "BEB_rate_coefficient_for_Maxwellian_electrons_m³_per_s": {"kT = 2 eV": {"value": 6.7e-17, "with_the_methods'_highest_and_lowest_ionisation_energies": [6.4e-17, 8.3e-17]}, "kT = 3 eV": {"value": 9.3e-16, "with_the_methods'_highest_and_lowest_ionisation_energies": [9.1e-16, 1e-15]}, "kT = 5 eV": {"value": 9.4e-15, "with_the_methods'_highest_and_lowest_ionisation_energies": [9.4e-15, 9.9e-15]}, "kT = 10 eV": {"value": 7e-14, "with_the_methods'_highest_and_lowest_ionisation_energies": [7e-14, 7.2e-14]}}, "on_G₀W₀'s_levels": {"G₀W₀_levels_[binding_eV,kinetic_eV,electrons,make-up]": [[12.1, 58.1, 2, "53% O 2p, 22% H 1s"], [13.4, 58.8, 2, "45% F 2p, 29% C 2p"], [13.6, 42.5, 2, "73% C 2p"], [13.7, 87.6, 8, "91% F 2p"], [13.8, 76.6, 4, "68% F 2p"], [14.0, 42.5, 2, "64% C 2p, 21% H 1s"], [14.9, 71.1, 6, "67% F 2p"], [15.6, 43.4, 2, "42% C 2p, 23% H 1s"], [16.3, 56.1, 2, "33% F 2p, 26% C 2p"], [16.4, 28.9, 2, "64% C 2p, 29% H 1s"], [16.8, 49.1, 2, "32% C 2p, 21% O 2p"], [18.4, 33.1, 2, "53% C 2p, 21% O 2p"], [18.9, 40.2, 2, "36% C 2p, 30% O 2p"], [21.1, 40.3, 2, "31% C 2p, 29% C 2s"], [21.2, 44.1, 2, "33% C 2s, 26% C 2p"], [25.3, 61.9, 2, "50% C 2s"], [26.8, 93.9, 2, "44% C 2s"], [26.8, 290.3, 2, "78% Ga 3d"], [27.1, 342.1, 8, "96% Ga 3d"], [33.9, 75.5, 2, "50% O 2s"], [35.2, 105.1, 6, "83% F 2s"], [105.7, 165.3, 6, "100% Ga 3p", "DFT's"], [156.5, 87.7, 2, "100% Ga 3s", "DFT's"], [281.4, 435.5, 8, "99% C 1s", "DFT's"], [525.4, 793.8, 2, "100% O 1s", "DFT's"], [672.2, 1012.9, 6, "100% F 1s", "DFT's"]], "BEB_cross_section_Å²": {"15 eV": 0.619, "20 eV": 3.69, "30 eV": 9.21, "50 eV": 14.8, "70 eV": 16.8, "100 eV": 17.4, "200 eV": 15.2, "500 eV": 9.8, "1000 eV": 6.2}, "its_peak": {"eV": 96, "Å²": 17.4}, "BEB_rate_coefficient_for_Maxwellian_electrons_m³_per_s": {"kT = 2 eV": 1e-16, "kT = 3 eV": 1.3e-15, "kT = 5 eV": 1.3e-14, "kT = 10 eV": 8.8e-14}, "agreement": "Its first level, at 12.13 eV, is 4% above ωB97M-V's vertical ionisation energy. Its peak is 15% above that on Hartree–Fock's levels, and its rate at kT = 3 eV is 45% above theirs."}, "in_ωB97M-V": {"dipole_moment_D": 6.93, "mean_polarisability_Å³": 11.0}, "atoms_in_ωB97X-D3(BJ)_Å": "Ga 0.000 0.000 0.000; F 1.456 0.985 0.173; F -0.727 -0.002 -1.597; F -0.051 -1.446 0.994; C -0.764 2.773 2.657; C -1.635 3.431 1.582; C -1.437 2.509 0.389; O -1.242 1.184 0.983; C -1.028 1.294 2.428; H -1.027 3.083 3.678; H 0.300 2.998 2.485; H -1.333 4.463 1.352; H -2.692 3.443 1.891; H -0.529 2.758 -0.182; H -2.294 2.435 -0.292; H -1.949 0.942 2.916; H -0.196 0.629 2.698", "run_times": ["ωB97X-D3(BJ) relaxations of a neutral species, with its vibrations, and its single points in four functionals and with spin–orbit coupling, and its ions at that structure, its Hartree–Fock orbitals and its dipole in small fields, in PySCF (17 atoms): 1,161 s on 8 vCPUs (AMD EPYC).", "ωB97X-D3(BJ) single points of a neutral and its cation, with the neutral's Hartree–Fock orbitals and G0W0 levels, in PySCF (17 atoms): 169 s on 8 vCPUs (Intel Xeon)."]}